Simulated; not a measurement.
{"formula": "Pt2VS6", "space_group": "P-1", "property": "relaxed structure and formation energy", "method": {"name": "r²SCAN+rVV10", "program": "dft", "known_error": "On layered crystals in our tests, it missed measured formation enthalpies by 0.08 eV per atom and volumes by 1.9% on average. Its competing phases and elements may have used any of our builds. Put on one zero, their energies agreed within 0.13 meV per atom in nine of ten, but about one magnetic run in fifty ended in another state."}, "notes": ["A learned potential took the relaxation's first steps, and DFT finished it. No distortion of lower symmetry was looked for, except any that an order of spins or orbitals brings, so the crystal may be unstable against one.", "The values with spin–orbit coupling rest on a further run, with no atom moved and the spins started along c. All the others leave it out.", "The hull is built from a list of measured and predicted phases of these elements, in the same method. Most of those were relaxed by a learned potential and then loosely by DFT, which in a few left the potential's cell as it was.", "In our tests the cohesive energies of 22 transition metals missed by 0.4 eV per atom on average, and a compound carries its elements' errors in proportion.", "A label such as Pt1 counts that element's sites, in the structure's order.", "The formation energy is relative to fcc Pt, bcc V and orthorhombic S₈.", "Our list of phases has no other structure of this formula, so none was compared.", "r²SCAN+rVV10 can choose the wrong magnetic order, or give one to a crystal that really has none."], "caution": "Some of these results are doubtful; see the notes after them.", "values": {"formation_energy_eV_per_atom": -0.589, "energy_above_hull_meV_per_atom": 61, "cohesive_energy_eV_per_atom": 4.55, "band_gap_eV": 0.06, "gap_is_direct": false, "least_direct_gap_eV": 0.26, "density_g_per_cm3": 6.02, "volume_Å3_per_atom": 19.4, "magnetic_order": "ferromagnetic", "kind_of_order_is_decided_in_this_method": false, "net_moment_μB_per_formula_unit": 1.0, "formation_energy_with_spin_orbit_eV_per_atom": -0.592, "band_gap_with_spin_orbit_eV": 0.06, "dimensions_of_bonding": 2, "is_polar": false, "nearest_neighbours_Å": {"V–S": 2.24, "Pt–S": 2.36}, "neighbours": {"Pt1": "6 S (1 at 2.38, 4 at 2.39 and 1 at 2.42 Å) and 1 V at 3.04 Å [PtS₆ octahedron, angles 83 to 96°]", "Pt2": "6 S (1 at 2.36, 1 at 2.37 and 4 at 2.38 Å) [PtS₆ octahedron, angles 85 to 95°]", "V": "6 S at 2.24 to 2.56 Å and 1 Pt at 3.04 Å [VS₆ octahedron, uneven bonds, angles 81 to 104°]", "S1 and S3": "3 Pt at 2.38 to 2.39 Å", "S2 and S6": "2 V at 2.24 to 2.56 Å and 1 Pt at 2.36 to 2.42 Å", "S4 and S5": "2 Pt at 2.37 to 2.39 Å and 1 V at 2.33 to 2.45 Å"}, "shortest_distances_of_other_pairs_Å": {"V–V": 3.34, "Pt–Pt": 3.45}, "lowest_mixture_of_other_formulas": [{"formula": "PtS2", "space_group": "P-3m1", "share_of_atoms": 0.667, "formation_energy_eV_per_atom": -0.444, "structure_is_from": "the Materials Project"}, {"formula": "V5S8", "space_group": "C2/m", "share_of_atoms": 0.241, "formation_energy_eV_per_atom": -1.218, "structure_is_from": "the Materials Project"}, {"formula": "VS4", "space_group": "C2/c", "share_of_atoms": 0.093, "formation_energy_eV_per_atom": -0.661, "structure_is_from": "the Materials Project"}], "energy_above_that_mixture_meV_per_atom": 61}, "structure": {"cell": {"a": 6.012, "b": 6.947, "c": 9.004, "alpha": 99.2, "beta": 95.52, "gamma": 107.79}, "sites": [["Pt", "2i", 0.0014, 0.4131, 0.1765], ["Pt", "2i", 0.0034, 0.0903, 0.8325], ["V", "2i", 0.0227, 0.2635, 0.4747], ["S", "2i", 0.2181, 0.698, 0.0751], ["S", "2i", 0.2261, 0.0307, 0.4123], ["S", "2i", 0.2271, 0.2035, 0.0816], ["S", "2i", 0.2275, 0.3757, 0.7375], ["S", "2i", 0.2429, 0.889, 0.7509], ["S", "2i", 0.2497, 0.5586, 0.4216]], "relaxed_in": "r²SCAN+rVV10", "before_relaxation": {"source": "a calculated one from the Alexandria database", "space_group": "C2/m", "cell": {"a": 12.438, "b": 3.493, "c": 10.274, "beta": 119.28}, "sites": [["Pt", "4i", 0.3352, 0, 0.6702], ["V", "2a", 0, 0, 0], ["S", "4i", 0.0128, 0, 0.2403], ["S", "4i", 0.3151, 0, 0.4264], ["S", "4i", 0.3469, 0, 0.9132]]}}, "notes_on_the_results": {"notes": ["The crystal's relaxation began in space group C2/m with 9 atoms in the primitive cell, and didn't keep that symmetry.", "Through its 6 S, each Pt shares edges with 4 Pt and 2 V. Through its 6 S, V shares edges with 4 Pt and 2 V.", "The strongest bonds, judged by their lengths, form layers, and the shortest contact between those is S–S at 3.51 Å.", "The magnetic order is undecided, since the lowest states are too close to rank with confidence.", "The band gap is indirect, from a point near k = (0.22, 0.33, 0.27) to Γ. Both edges of the gap belong to the majority spin. The least direct gap within one spin lies at a point near k = (0.06, 0.09, 0.41). Here k is in the reciprocal axes of the conventional cell.", "Spin–orbit coupling changes the gap by at most a third, and on average narrows the direct gaps by under a third of the least one, so the bands are taken not to be inverted by it.", "Calculated moments can open a gap as narrow as this crystal's in one that is really a metal, as r²SCAN's do in TaSe₂, though a real gap may also be wider."]}, "run_times": {"relaxation_and_ground_state": ["The learned potential PET-OMat, first guess at the structure, which DFT may not use (9 atoms): 12 s on 4 vCPUs (AMD EPYC).", "r²SCAN+rVV10 single point (9 atoms, 54 k-points, spin-polarised): 41 s on 4 vCPUs (AMD EPYC).", "r²SCAN+rVV10 single point (18 atoms, 40 k-points, spin-polarised, light settings): 17 s on 16 vCPUs (AMD EPYC).", "r²SCAN+rVV10 relaxation, 9 runs (spin-polarised): from 11 s (9 atoms, 288 k-points, 2 steps) to 5.1 min (36 atoms, 144 k-points, 7 steps) on 16 vCPUs (AMD EPYC), summing to 13 min.", "r²SCAN+rVV10 single point, 15 runs (spin-polarised): from 7 s (9 atoms, 128 k-points, light settings) to 72 s (36 atoms, 32 k-points, light settings) on 16 vCPUs, summing to 6.3 min.", "r²SCAN+rVV10 single point, 3 runs (9 atoms, light settings): from 8 s (80 k-points) to 17 s (100 k-points, spin-polarised) on 4 vCPUs (AMD EPYC), summing to 39 s.", "r²SCAN+rVV10 single point with band energies, 4 runs (18 atoms, spin-polarised): from 21 s (96 k-points, bands at 21 k-points) to 89 s (280 k-points, bands at 363 k-points) on 16 vCPUs (AMD EPYC), summing to 3.9 min.", "r²SCAN+rVV10+SOC single point with band energies, 2 runs (18 atoms, 96 k-points): 91 s (bands at 21 k-points) and 91 s (with a search for the band edges over many further k-points) on 16 vCPUs (AMD EPYC).", "Together these used 7.1 vCPU-hours."]}}